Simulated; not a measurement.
{"formula": "(C10H6)(C8H4N2)", "space_group": "P-1", "property": "spin–orbit splittings at the band edges", "method": {"name": "r²SCAN with spin–orbit coupling", "program": "dft", "known_error": "In our tests on 11 semiconductors with no atom heavier than tellurium, r²SCAN's split-off energies were typically 5% under the measured ones (in Carrier and Wei, arXiv:cond-mat/0403409), while its gaps are usually too narrow, and its spin splittings have had only one test against measurement (Sakano et al., arXiv:1205.3005)."}, "notes": ["The bands, and so the gap, were made self-consistent with spin–orbit coupling, with no atom moved.", "The crystal has an inversion, which with time reversal keeps every level twofold, so no band's spins are split.", "Coordinates of k are in the reciprocal axes of the conventional cell.", "The remaining notes are on the crystal's structure and ground state.", "In a crystal of molecules, the gap in r²SCAN+rVV10 was typically 35 to 45% narrower than by G₀W₀ in our tests."], "structure": {"cell": {"a": 7.033, "b": 7.286, "c": 8.059, "alpha": 114.96, "beta": 91.93, "gamma": 117.34}, "sites": [["C", "2i", 0.0176, 0.3001, 0.436], ["C", "2i", 0.0353, 0.6415, 0.6939], ["C", "2i", 0.0536, 0.4405, 0.6317], ["C", "2i", 0.1088, 0.3788, 0.7631], ["C", "2i", 0.159, 0.3229, 0.8712], ["C", "2i", 0.3961, 0.1237, 0.2398], ["C", "2i", 0.4499, 0.0616, 0.372], ["C", "2i", 0.4706, 0.8624, 0.3056], ["C", "2i", 0.4797, 0.1997, 0.5662], ["H", "2i", 0.0284, 0.1428, 0.3868], ["H", "2i", 0.0649, 0.7521, 0.8447], ["H", "2i", 0.2086, 0.2741, 0.9652], ["H", "2i", 0.4473, 0.7585, 0.1549], ["H", "2i", 0.4638, 0.3538, 0.6162], ["N", "2i", 0.3495, 0.1742, 0.1333]], "relaxed_in": "r²SCAN+rVV10", "starting_structure": "a measured one from the Crystallography Open Database"}, "values": {"r²SCAN_gap_without_the_coupling_eV": 2.72, "r²SCAN_gap_with_the_coupling_eV": 2.72, "valence_top_at": "zone-boundary point k = (0.5, −0.5, 0)", "conduction_bottom_at": "zone-boundary point k = (0, 0, 0.5)", "valence_spin_splitting_meV": 0, "valence_spin_splitting_coefficient_α_eV_Å": 0, "conduction_spin_splitting_meV": 0, "conduction_spin_splitting_coefficient_α_eV_Å": 0}, "ground_state": {"method": "r²SCAN+rVV10", "program": "dft", "energy_above_hull_meV_per_atom": 379, "magnetic_order": "none"}, "notes_on_the_results": {"notes": ["Without the coupling, neither edge is a threefold level that lies clear of the other bands, so no split-off energy is given.", "The remaining notes are on the crystal's structure and ground state.", "Its volume ends 8% smaller than in the measured structure from which it began. The calculation leaves out thermal and zero-point expansion."]}, "run_times": {"this_property": ["r²SCAN single point, 2 runs (30 atoms): 6 s (36 k-points) and 16 s (144 k-points) on 16 vCPUs (Intel Xeon).", "r²SCAN single point with band energies, 3 runs (30 atoms, 36 k-points): from 6 s (bands at 15 k-points) to 13 s (bands at 125 k-points) on 16 vCPUs (Intel Xeon), summing to 30 s.", "r²SCAN+SOC single point with band energies (30 atoms, 36 k-points, with a search for the band edges over many further k-points): 19 s on 16 vCPUs (Intel Xeon).", "Together these used 19 vCPU-minutes."]}}